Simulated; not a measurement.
{"formula": "La2GeTaN5", "space_group": "Cmc2_1", "property": "electric field gradients and quadrupole couplings", "method": {"name": "r²SCAN", "program": "dft", "known_error": "In our tests on 74 crystals, 83 quadrupole couplings of various elements lay typically 10% from the measured ones, and within 25% four times in five, though small ones can be far off."}, "notes": ["The gradients are for atoms at rest. Vzz is the tensor's principal value of largest size. A coupling is the size of eQVzz/h, for the isotope's tabulated quadrupole moment Q (Stone, IAEA, INDC(NDS)-0833, 2021). A site's number counts its element's sites in the structure's order.", "Spin–orbit coupling is left out, which can move the gradients at and beside Ta. In our tests it moved some heavy elements' by next to nothing, and Bi's in Bi₂Se₃ by over half."], "structure": {"cell": {"a": 3.255, "b": 14.723, "c": 10.397}, "sites": [["La", "4a", 0, 0.1121, 0], ["La", "4a", 0, 0.1264, 0.3805], ["Ge", "4a", 0, 0.4472, 0.2376], ["Ta", "4a", 0, 0.2171, 0.6685], ["N", "4a", 0, 0.0473, 0.6441], ["N", "4a", 0, 0.2876, 0.0399], ["N", "4a", 0, 0.3199, 0.2997], ["N", "4a", 0, 0.3443, 0.6858], ["N", "4a", 0, 0.499, 0.8962]], "relaxed_in": "r²SCAN", "starting_structure": "a calculated one from the Alexandria database"}, "values": {"sites": {"La1": {"Vzz_1e21_V_per_m2": -19.2, "asymmetry": 0.61, "isotope": "139La", "quadrupole_coupling_size_MHz": 95.5, "highest_NQR_line_MHz": 19.7}, "La2": {"Vzz_1e21_V_per_m2": -2.6, "asymmetry": 0.72, "isotope": "139La", "quadrupole_coupling_size_MHz": 12.9, "highest_NQR_line_MHz": 2.62}, "Ge": {"Vzz_1e21_V_per_m2": 9.64, "asymmetry": 0.17, "isotope": "73Ge", "quadrupole_coupling_size_MHz": 45.7, "highest_NQR_line_MHz": 7.6}, "Ta": {"Vzz_1e21_V_per_m2": 11.7, "asymmetry": 0.75, "isotope": "181Ta", "quadrupole_coupling_size_MHz": 894, "highest_NQR_line_MHz": 180}, "N1": {"Vzz_1e21_V_per_m2": 5.64, "asymmetry": 0.29, "Vzz_axis": "along a", "isotope": "14N", "quadrupole_coupling_size_MHz": 2.79, "highest_NQR_line_MHz": 2.29}, "N2": {"Vzz_1e21_V_per_m2": -1.02, "asymmetry": 0.73, "Vzz_axis": "at 57° to its shortest bond (to Ta)", "isotope": "14N", "quadrupole_coupling_size_MHz": 0.505, "highest_NQR_line_MHz": 0.47}, "N3": {"Vzz_1e21_V_per_m2": 2.71, "asymmetry": 0.74, "Vzz_axis": "towards a neighbouring Ge", "isotope": "14N", "quadrupole_coupling_size_MHz": 1.34, "highest_NQR_line_MHz": 1.25}, "N4": {"Vzz_1e21_V_per_m2": -3.09, "asymmetry": 0.6, "Vzz_axis": "towards a neighbouring Ta", "isotope": "14N", "quadrupole_coupling_size_MHz": 1.53, "highest_NQR_line_MHz": 1.38}, "N5": {"Vzz_1e21_V_per_m2": 4.69, "asymmetry": 0.23, "Vzz_axis": "towards a neighbouring Ge", "isotope": "14N", "quadrupole_coupling_size_MHz": 2.32, "highest_NQR_line_MHz": 1.87}}}, "ground_state": {"method": "r²SCAN", "program": "dft", "energy_above_hull_meV_per_atom": 74, "magnetic_order": "none"}, "notes_on_the_results": {"notes": ["By Löwdin's projections, N1's p orbital along the axis of Vzz holds 1.26 electrons, and the two across it 1.52 each on average; N4's p orbital along the axis of Vzz holds 1.44 electrons, and the two across it 1.34 each on average; N5's p orbital along the axis of Vzz holds 1.30 electrons, and the two across it 1.46 each on average. These counts move charge from anions to cations, so they compare only between sites with like neighbours, and to about 0.03 electron. In our tests such counts followed large changes of a gradient, but not always those of about 10%.", "The remaining notes are on the crystal's structure and ground state.", "At its size, the gap in r²SCAN is typically 20 to 40% too narrow, by our tests, and can be under half the real one."]}, "run_times": {"this_property": ["r²SCAN single point with electric field gradients (18 atoms, 160 k-points): 39 s on 4 vCPUs (AMD EPYC).", "r²SCAN single point (18 atoms, 160 k-points): 59 s on 4 vCPUs (AMD EPYC).", "Together these used 6.5 vCPU-minutes."]}}